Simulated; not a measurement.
{"series": "Ti(CH3)2Cp2* → Ti(cyclo[CCHCHCHCH])(CH3)2(Cp)* + H* (Cp is cyclopentadienyl, C5H5) on Al₃Ti(110)", "what_changes": "the layer that covers the face", "about": "These values are gathered from the members' own records, and the series may have further members that aren't given here. A pair of members is compared in the methods that have both. The methods disagree on it if two put it in opposite orders, each by more than any stated margin, and it's otherwise too close to tell if one is within that margin. Signs are counted likewise. A percentage is null where the mean size is within the margin. Agreement between methods doesn't show that they're right.", "quantities": [{"quantity": "the top above the free molecule, in eV", "methods_and_checks": ["Plane-wave PAW DFT. rev-vdW-DF2 made the structures and vibrations, from starts that learned potentials proposed, and r²SCAN+rVV10, optB88-vdW and RPBE are single points on those structures. optB88-vdW is close kin to rev-vdW-DF2, so their agreement shows little. RPBE has no dispersion, so it binds large fragments too weakly, to the slab and to each other. A star marks what is adsorbed. Energies are electronic, with no zero-point energy unless they say so. PET-MAD ran with D3 dispersion. A covered cell keeps its whole layer, and no barrier to getting through that is counted. Against 15 barriers of small molecules on Ru, Rh, Ir and NiAl, derived from measurements (three are those of functionals that match molecular beams, one of them RPBE), the mean absolute error was 0.41 eV (46% of the mean size) in rev-vdW-DF2, 0.50 (55%) in r²SCAN+rVV10, 0.35 (39%) in optB88-vdW and 0.16 (18%) in RPBE. On average rev-vdW-DF2 put the 7 from the gas 0.56 eV (77%) too low, the 5 splittings on the surface 0.29 eV (31%) too low and the 3 recombinations 0.28 eV (22%) too high. In rev-vdW-DF2, 29 differences between them of over 0.2 eV (0.87 on average) were 58% off, and 86% had the right sign. So rev-vdW-DF2 missed our pass mark (0.2 eV and 25%, with differences under 50% off and 85% right in sign). RPBE met it. Trends between faces are barely tested. No measured case had a halogen, a precursor or a large ligand, or was on Mo or a silicide. That check is of clean faces. Among spectators only two values were checked, water's binding among O on Ru and CO's barrier to burning among O on Rh (with 0.44 of a layer, against the measured 0.5), and the mean absolute error was 0.18 eV (20% of the mean size) in rev-vdW-DF2, 0.33 (37%) in r²SCAN+rVV10, 0.18 (21%) in optB88-vdW and 0.27 (30%) in RPBE. These are too few for a pass."], "members": [{"member": "none", "rev-vdW-DF2": 0.54, "r²SCAN+rVV10": 0.59, "optB88-vdW": 0.49, "RPBE": 1.81}, {"member": "CH3CH(CH2)CH3*, 5 in the cell, or 2.7 a nm² (CH3CH(CH2)CH3 is isobutyl, C4H9)", "note": "Its own record lists doubts.", "rev-vdW-DF2": 0.76, "r²SCAN+rVV10": 0.69, "optB88-vdW": 0.52, "RPBE": 3.07}], "agreement": {"margin": 0.05, "all methods but RPBE": {"on_each_member's_sign": {"agree": 2, "disagree": 0}, "on_each_pair's_order": {"agree": 0, "disagree": 0, "too_close_to_tell": 1}}, "all methods": {"on_each_member's_sign": {"agree": 2, "disagree": 0}, "on_each_pair's_order": {"agree": 0, "disagree": 0, "too_close_to_tell": 1}}, "r²SCAN+rVV10 against rev-vdW-DF2": {"on_each_member's_sign": {"agree": 2, "disagree": 0}, "on_each_pair's_order": {"agree": 1, "disagree": 0}, "mean_difference": -0.01, "mean_absolute_difference_as_percent_of_the_mean_size": 9.2, "mean_absolute_difference_in_changes_between_members_as_percent_of_their_mean_size": 54.5}, "optB88-vdW against rev-vdW-DF2": {"on_each_member's_sign": {"agree": 2, "disagree": 0}, "on_each_pair's_order": {"agree": 0, "disagree": 0, "too_close_to_tell": 1}, "mean_difference": -0.145, "mean_absolute_difference_as_percent_of_the_mean_size": 22.3, "mean_absolute_difference_in_changes_between_members_as_percent_of_their_mean_size": 86.4}, "RPBE against rev-vdW-DF2": {"on_each_member's_sign": {"agree": 2, "disagree": 0}, "on_each_pair's_order": {"agree": 1, "disagree": 0}, "mean_difference": 1.79, "mean_absolute_difference_as_percent_of_the_mean_size": 275.4, "mean_absolute_difference_in_changes_between_members_as_percent_of_their_mean_size": 472.7}}}]}